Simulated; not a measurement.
{"formula": "Bi2NiPtO6", "space_group": "R3", "property": "surface energy and band edges", "of": {"face": "(0 1 -1 5)", "terminations": ["O, with O at 0.26 Å and Ni at 0.43 Å beneath it as cut", "O, with Bi at 0.27 Å beneath it as cut"]}, "method": {"name": "r²SCAN+U (U = 2.4 eV on Ni) on a slab", "program": "dft"}, "notes": ["The cut parts a slightly buckled plane of atoms, and a face that ends in the whole plane can have very different values.", "The cut breaks 9.5 Bi–O (2.33 to 2.43 Å), 5.7 Ni–O (2.04 to 2.11 Å) and 3.8 Pt–O (2.01 Å) bonds per nm², for the two new faces together.", "The slab's two sides differ, so its energy and stress are their means, and any pair of numbers is in the order of the terminations.", "With a U, the d or f electrons at a face may have several states, and no other was sought.", "The slab is bare and stoichiometric. A learned potential (PET-OMat) chose its cut.", "The values leave out spin–orbit coupling.", "The remaining notes are on the crystal's structure and ground state.", "In our tests on oxides of divalent Mn or Ni, the gap in r²SCAN with a U was mostly too narrow, by up to 1.8 eV.", "r²SCAN+U can choose the wrong magnetic order, or give one to a crystal that really has none."], "caution": "Some of these results are doubtful; see the notes after them.", "values": {"mean_surface_energy_J_per_m2": null, "ionisation_energy_eV": null, "electron_affinity_eV": null}, "structure": {"cell": {"a": 5.645, "c": 13.647}, "sites": [["Bi", "3a", 0, 0, 0], ["Bi", "3a", 0, 0, 0.4953], ["Ni", "3a", 0, 0, 0.2259], ["Pt", "3a", 0, 0, 0.7185], ["O", "9b", 0.097, 0.3536, 0.791], ["O", "9b", 0.0997, 0.7386, 0.2922]], "relaxed_in": "r²SCAN+U (U = 2.4 eV on Ni)", "starting_structure": "a calculated one from the Alexandria database", "slab": {"atoms": 100, "thickness_A": 23.8, "surface_cell": {"a": 5.65, "b": 9.75, "gamma": 106.8}}}, "ground_state": {"method": "r²SCAN+U", "program": "dft", "energy_above_hull_meV_per_atom": 49, "magnetic_order": "antiferromagnetic"}, "notes_on_the_results": {"notes": ["As cut, the slab has an electric field inside, from a polar cut or from charge that passes between its sides, and it wasn't relaxed. Another termination of this face needn't have one. Such a field tilts a slab's levels, and makes its energy depend on its thickness. So its figures are unreliable, and none is given as a value."], "on_the_method": {"known_error": "None applies, since it gives no value."}}, "run_times": {"this_property": ["The learned potential PET-OMat, first guess at the structure, which DFT may not use (20 atoms): 11 s on 4 vCPUs (AMD EPYC).", "The learned potential PET-OMat, screening and relaxations of candidate slabs, 8 runs: from 9 s (at most 96 atoms) to 5.8 min (at most 196 atoms, 4 faces) on 16 vCPUs (AMD EPYC), summing to 19 min.", "r²SCAN+U single point, 29 runs (spin-polarised): from 13 s (20 atoms, 56 k-points) to 30 min (60 atoms, 100 k-points, cell with vacuum) on 16 vCPUs, summing to 3.6 h.", "r²SCAN+U single point, 7 runs (spin-polarised, cell with vacuum): from 18 min to 29 min (both of those: 100 atoms, 60 k-points) on 32 vCPUs (Intel Xeon), summing to 2.6 h.", "r²SCAN+U relaxation in a fixed cell, 5 runs (spin-polarised, cell with vacuum): from 1.8 min (100 atoms, 4 k-points, 6 steps) to 25 min (100 atoms, 28 k-points, 11 steps) on 16 vCPUs, summing to 56 min.", "r²SCAN+U relaxation in a fixed cell (160 atoms, 16 k-points, spin-polarised, cell with vacuum, 6 steps): 20 min on 32 vCPUs (Intel Xeon).", "r²SCAN+U single point with band energies (160 atoms, 30 k-points, bands at 14 k-points, spin-polarised, cell with vacuum): 29 min on 32 vCPUs (Intel Xeon).", "r²SCAN+U single point with band energies (20 atoms, 32 k-points, bands at 1 k-point, spin-polarised): 15 s on 16 vCPUs (Intel Xeon).", "HSE06 single point, 2 runs (spin-polarised): 53 s (20 atoms, 32 k-points) and 24 min (60 atoms, 12 k-points, cell with vacuum) on 16 vCPUs.", "HSE06 single point, out of memory (100 atoms, 6 k-points, spin-polarised, cell with vacuum): 69 s on 16 vCPUs (Intel Xeon).", "Together these used 195 vCPU-hours.", "These runs were for 8 cuts of its faces together."]}}